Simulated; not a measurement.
{"film": "Ru", "face": "Ru(0001)", "precursor": "RuO4", "co_reactants": ["SiH4"], "about": "A calculated cycle of thermal atomic layer deposition (ALD), in growth on one face of the film itself, so it says nothing of nucleation on another material. Its values are calculated, and use a measurement only where they say so. The precursor and the process may never have been tried, and volatility wasn't calculated. * marks an adsorbed species, (g) a gas and (s) a solid. Formulas show which atoms are joined, and no multiple bonds.", "caveat": "In rev-vdW-DF2's tests of this slab with Cl, CO and an adatom, a finer k-mesh than the energies' moved an energy of adsorption by up to 0.01 eV (0.5%), a wider cell (where the site was the same) by 0.01 eV (0.6%), and more held layers by 0.07 eV (3.3%), where the percentages are of those energies' mean size.", "series": ["Thermal ALD on Ru(0001) with SiH4, in which the metal's precursor changes", "Thermal ALD on Ru(0001) from RuO4, in which the co-reactant changes", "Thermal ALD from RuO4 and SiH4, in which the film or its face changes"], "conditions": "RuO4 at 10 Pa for 2 s, then SiH4 at 100 Pa for 10 s, each followed by 5 s in vacuum.", "method": {"slab": "The slab was cut from the crystal at rev-vdW-DF2's lattice (a = 2.711, c = 4.276 Å), and is 6.4 Å thick, with its lowest 50% of atoms held.", "dft": "Plane-wave PAW DFT in our DFT code. Each adsorbed fragment and each step was calculated alone on a slab about 11 to 14 Å wide. Learned potentials proposed poses and paths, and rev-vdW-DF2 gave the structures and the adsorbates' harmonic vibrations. r²SCAN+rVV10, optB88-vdW and RPBE are single points on those. optB88-vdW is close kin to rev-vdW-DF2, so their agreement shows little. RPBE has no dispersion, and can leave a molecule unbound on those structures, which acts as a false barrier to its landing, so its kinetics means little for bulky precursors.", "network": "The steps were listed by rule: the loss of each ligand, the scissions of small fragments, chosen transfers of H and of ligands, and the ways to volatile products. A step outside that list may be faster. A metal complex or silane that any of our cycles doses is taken only in the pose in which it lands, even where a step makes it on the face. Some have a form that is lower by 0.2 to about 2 eV, so such a step can be far too slow.", "rates": "Harmonic transition-state theory, on the adsorbates' own modes less a saddle's lowest, with those under 50 cm⁻¹ raised to that, and ideal gases with their full entropy. There's no tunnelling, and equivalent paths count once. Diffusion and a molecule's landing in its adsorbed state are assumed to have no barrier. An atom joins or leaves a solid, with no barrier, as a bare adatom. On a flat face a lone one usually lies well above the solid, so the last ligand may leave more easily at a real step or island. A metal atom can also do so with one of the face's O, as at a kink, and in a further run with one halogen. Either can give etching, which may or may not be real. Where DFT's layers of a compound film's own elements, or of Al or Zn, gather into islands, atoms also pass straight between those and the solids, which can speed etching as well as growth, though a step's values are a lone adatom's. Other atoms first have to leave theirs.", "simulation": "Our own mean-field rate equations, with 15 sites a nm² and nothing fitted to measurements, ran from the clean face for up to 100 cycles. Residues can go on building up for thousands, so even a growth that isn't marked as still changing may later fall, or stop. By-products never return, one with a metal, Si or B but no C or H leaves no faster than its vapour pressure in that functional allows (where it isn't also a reactant, and the calculated solids and 100 Pa of O2 can make it up; RPBE's is often many powers of ten above the others', and can give false etching), and the face keeps its structure. In a cycle, residues stay on top and block the face, and a solid that their chemical potentials favour is only noted. The precursor was also run by itself, on the steps that all its cycles on this face share, and once more with its metal's carbides, nitrides, oxides and phosphides free to grow and one atomic layer of the film within reach. Any carbon of its own can also become graphite, with no barrier, in a third such run, and in no other. In those three its own O, and its N except on a nitride, are crowded as its other fragments are. No other solid has a surface of its own, so the model can miss the growth of an oxide that ends a real window. The cycles ended sooner only where they repeated exactly, or were very slow to integrate. Any others are marked as still changing if their deposit varied by over 5% plus 0.005 atoms a nm² in the last 30, unless they swing. A swing's mean can depend on the time steps. Si or B that nothing takes up stays adsorbed, so its dose limits itself by assumption. Bare foreign adatoms that are under 1e-20 a site name no solid, unless the face also holds islands of them, or bare carbon chains.", "crowding": "A fragment's binding weakens as in DFT's layers of it, or of one with the same two or more atoms other than H, and steeply beyond the densest, which a small cell can make too sharp for a large ligand. Any other, and NH3, is raised by the layer's spreading pressure times its van der Waals footprint, and if it's volatile by at most its binding. Any attraction in DFT's layers is left out, unless single atoms gather into islands. A gas with a calculated vapour pressure counts as volatile above 1e-4 Pa, a sharp switch that can itself start or stop the growth. Only this cycle's own layers lend their curves, so another cycle on this face may crowd the same fragment differently. A molecule that may lie on top of the layer takes almost no room, so one that evaporates slowly can pile up past a layer. A metal complex's saddle is raised as its reactants are, and any other by the mean of its two sides. There are no hydrogen bonds between unlike species, so NH3 and H2O are hindered too much. In 5678 of our rev-vdW-DF2 calculations of a fragment or a saddle in a layer of another, made after this rule was chosen, the mean rise was 0.52 eV, and 0.80 eV by this rule, whose mean error was 0.50 eV (77% of the rises' mean size). 40% of those layers were of O, CO, Cl or F, and 75% on pure metals. A full layer can jam, since a step's products need their whole size in it, which can give a false lack of growth. Growth can be very sensitive to those sizes: making one residue 7% smaller cut one cycle's a hundredfold, and giving fragments that differ only in H their own sizes, in place of one, moved some onsets by over 200 K, in several functionals alike. The model also assumes that H crowds only H, that bare metal atoms crowd only each other, that a co-reactant's own O, N, halogen, Si, B, Al or Zn species crowd only each other (but for O beside a halide or oxide precursor), and that all the rest crowd each other. In DFT's layers those groups do crowd each other. The assumption stands in for a real layer's defects and for reactions on top of it, so the groups' amounts can add up to more than a real face holds. One further run has a single group."}, "checks_against_measurements": ["This model missed our pass mark against published processes (70% of each outcome right, and temperatures within 50 K, better than guessing their median and 75% in order). So did an earlier version, whose cases guided its changes. It ran at its own doses, on flat faces, and is fitted to no case, but wasn't built blind to any. Growth counted, self-limited or not, at any temperature that the paper tried, unless one foreign solid stayed favoured. The figures are rev-vdW-DF2's. Its new cases are too few for a pass. Of 6 processes that grew the metal, it grew it in 3, but all of those are just old cases with one more dose. In 6 that grew an oxide or a nitride, it grew no metal, but nothing else either. For 7 precursors, its temperatures of decomposition were a mean 219 K from the published ones (42% of the absolute temperature; +162 K with its sign), or 120 K (23%; +40 K) if their carbon can become graphite, against 85 K for guessing their median. Many of the published ones are only upper bounds, and one is disputed. On the old cases, which are no test of the changes, it grew the metal in 19 of the 24 that did (RPBE in 4, and rev-vdW-DF2 in 2 if every adsorbate crowds every other), and wrongly in 3 of the 11 that didn't. It was off by 78 K (16%; +58 K) in 18 lowest reported temperatures of growth, against 47 K for guessing, and by 267 K (50%; +255 K) in 8 of decomposition, or 126 K (24%; +37 K) with graphite, against 86 K. Temperatures outside 50 to 650 °C count as those ends, and without graphite 9 of the 15 precursors didn't decompose below 650 °C. Most of the processes that grew the metal burn the ligands of Ru, Rh or Ir, and none confirms the model's growth from a chloride, or of a silicide or an aluminide.", "Against the tabulated enthalpies of 26 whole reactions of 12 precursors (halides, carbonyls and RuO₄), for each molecule of precursor, the mean absolute error was 1.57 eV (47% of the mean size) in rev-vdW-DF2, 1.59 (47%) in r²SCAN+rVV10, 1.94 (57%) in optB88-vdW and 1.76 (52%) in RPBE. Every one was too far uphill in every method, so the methods' spread doesn't show this error. VASP repeated three of them in all but RPBE, and was a further 0.05 to 0.36 eV uphill (2% to 13% of the error). In rev-vdW-DF2, 93 differences between them of over 0.3 eV (5.1 on average) were 15% off, and 95% had the right sign. So rev-vdW-DF2 missed our pass mark (0.5 eV and 15%). For 3 that burn two precursors' ligands, the mean absolute error was 5.53 eV (8.9% of the mean size) in rev-vdW-DF2, 4.46 (7.1%) in r²SCAN+rVV10, 5.67 (9.1%) in optB88-vdW and 4.88 (7.8%) in RPBE. So rev-vdW-DF2 missed our pass mark (the same).", "Against 15 barriers of small molecules on Ru, Rh, Ir and NiAl, derived from measurements (three are those of functionals that match molecular beams, one of them RPBE), the mean absolute error was 0.41 eV (46% of the mean size) in rev-vdW-DF2, 0.50 (55%) in r²SCAN+rVV10, 0.35 (39%) in optB88-vdW and 0.16 (18%) in RPBE. On average rev-vdW-DF2 put the 7 from the gas 0.56 eV (77%) too low, the 5 splittings on the surface 0.29 eV (31%) too low and the 3 recombinations 0.28 eV (22%) too high. In rev-vdW-DF2, 29 differences between them of over 0.2 eV (0.87 on average) were 58% off, and 86% had the right sign. So rev-vdW-DF2 missed our pass mark (0.2 eV and 25%, with differences under 50% off and 85% right in sign). RPBE met it. Trends between faces are barely tested. No measured case had a halogen, a precursor or a large ligand, or was on Mo or a silicide.", "Against 9 binding energies of H, O and small molecules on Ru, Rh and Ir, derived from measurements, the mean absolute error was 0.33 eV (29% of the mean size) in rev-vdW-DF2, 0.49 (43%) in r²SCAN+rVV10, 0.33 (29%) in optB88-vdW and 0.29 (25%) in RPBE. In rev-vdW-DF2, all of them were too strong. RPBE's error is mostly that of NH₃ and two alkanes, which it binds too weakly or not at all. In rev-vdW-DF2, 7 differences between them of over 0.2 eV (0.61 on average) were 25% off, and 100% had the right sign. So rev-vdW-DF2 missed our pass mark (0.2 eV and 25%, with differences under 50% off and 85% right in sign). Trends between faces are barely tested. No measured case had a halogen, a precursor or a large ligand, or was on Mo or a compound."], "this_network": {"fragments": 24, "steps": {"with a saddle": 25, "with no saddle on their lowest proposed path": 3, "with an estimated top": 1, "dropped, since a fragment of theirs falls apart by itself": 1}, "layers": 6}, "how_steps_are_given": "Each functional's list is the reaction energy and the barrier (electronic, in eV), and log10 of the rate constant per second at 200, 300 and 400 °C. All are for the bare face, and count from reactants that lie apart, so crowding changes them. A rate is the constant times each reactant's coverage, and a landing's is for one site at its dose's pressure. The bonds and the prefactor are rev-vdW-DF2's, and the prefactor goes with the electronic barrier at 300 °C. The lists of fastest steps rank only scissions, chosen transfers and desorption, and not additions or most other reverse steps, which may be faster.", "cycle": {"simulation": "rev-vdW-DF2's at 600 °C", "outcome": "self-limited growth, with solid SiO2 favoured", "its last cycle's balance for each Ru atom, to two figures, without traces but with side reactions, which an endless supply of gas can make huge": "110 RuO4(g) + 4 SiH4(g) → Ru(s) + 110 RuO3(g) + 0.15 SiH3OH(g) + 3.9 SiO(g) + 7 H2(g) + 56 O2(g) + 0.74 H2O(g)", "doubt": "For its gases to leave at 600 °C, the model's crowding has to weaken their binding: RuO3's by at least 1.5 eV. On a real face they may stay, or react in another way.", "route": "One closed route along that cycle's net flows, for one unit of Ru. Others run beside it, so its net reaction needn't be the balance. By rev-vdW-DF2's free energies, about 1e-2 Pa of each by-product would stop it, and the model lets none build up. On balance this route takes up no SiH4.", "net": {"reaction": "RuO4(g) → Ru(s) + 2 O2(g)", "electronic energy, and free energy at 200, 300 and 400 °C with each gas at 1 bar, in eV": {"rev-vdW-DF2": [3.29, 2.51, 2.35, 2.2], "r²SCAN+rVV10": [2.75, 1.97, 1.81, 1.65], "optB88-vdW": [3.45, 2.67, 2.51, 2.35], "RPBE": [3.46, 2.68, 2.52, 2.37]}, "agreement": "The functionals agree on the sign at 300 °C, where they differ by up to 0.71 eV, or 31% of its mean size.", "by_other_methods": {"about": "Enthalpy at 298 K, partly from measurement. The gases and the solid's free atoms are in each method, in Gaussians, with rev-vdW-DF2's vibrations. The atoms condense by their elements' measured enthalpies of sublimation (CRC Handbook, 2000), and a compound forms from its elements in rev-vdW-DF2. It has no spin–orbit coupling, whose lowering of a heavy atom would put deposition further downhill. No rate or simulation uses it. Against the tabulated enthalpies of 12 reductions of gaseous halides and oxides by H₂, the mean absolute error was 0.46 eV (20% of the mean size) in ωB97M-V, 0.55 (23%) in ωB97M(2) and 0.35 (15%) in CCSD(T). So ωB97M-V missed our pass mark (0.5 eV and 15%). On the 26 reactions by which the slabs' methods were checked, the mean absolute error was 0.72 eV (21% of the mean size) in ωB97M-V, 0.85 (25%) in ωB97M(2) and 0.32 (9.4%) in CCSD(T). On the 3 that burn ligands, the mean absolute error was 1.68 eV (2.7% of the mean size) in ωB97M-V, 1.68 (2.7%) in ωB97M(2) and 0.32 (2.1%) in CCSD(T) (on the 1 that gave a value). No scored case had Rh or Ir.", "enthalpy_at_25_°C_eV": {"CCSD(T)": 2.09, "ωB97M-V": 0.17, "ωB97M(2)": 2.53}}}, "doses": [{"dose": "RuO4", "sum": "RuO4(g) → Ru(s) + 2 O2(g)", "steps": [{"step": "RuO4(g) → RuO4*", "rev-vdW-DF2": [-4.7, 0.0, 3.8, 3.8, 3.7], "r²SCAN+rVV10": [-5.44, 0.0, 3.8, 3.8, 3.7], "optB88-vdW": [-4.7, 0.0, 3.8, 3.8, 3.7], "RPBE": [-2.85, 0.0, 3.8, 3.8, 3.7]}, {"step": "RuO4* → RuO3* + O*, with no saddle by assumption", "note": "Many starts of RuO4* fell apart as they relaxed on the learned potential PET-MAD, so the simulation lets it split and rejoin with no saddle, beside any path that has one. DFT didn't test that.", "reaction_energy_eV": {"rev-vdW-DF2": -1.22, "r²SCAN+rVV10": -1.35, "optB88-vdW": -1.2, "RPBE": -1.35}}, {"step": "RuO3* → RuO2* + O*", "rev-vdW-DF2": [-0.76, 0.35, 9.2, 9.8, 10.3], "r²SCAN+rVV10": [-0.84, 0.37, 9.0, 9.7, 10.1], "optB88-vdW": [-0.76, 0.34, 9.2, 9.9, 10.3], "RPBE": [-0.4, 0.48, 7.8, 8.7, 9.3], "bonds_at_the_saddle": "Ru–O 2.14 Å", "log10_prefactor": 12.9}, {"step": "RuO2* → RuO* + O*", "rev-vdW-DF2": [-0.41, 0.2, 10.8, 11.2, 11.4], "r²SCAN+rVV10": [-0.41, 0.19, 10.9, 11.3, 11.5], "optB88-vdW": [-0.41, 0.2, 10.8, 11.2, 11.5], "RPBE": [-0.72, 0.21, 10.7, 11.1, 11.4], "bonds_at_the_saddle": "Ru–O 2.40 Å", "log10_prefactor": 13.0}, {"step": "RuO* → Ru(s) + O*, as at a kink, with no saddle by assumption", "reaction_energy_eV": {"rev-vdW-DF2": -1.85, "r²SCAN+rVV10": -2.03, "optB88-vdW": -1.77, "RPBE": -1.39}}, {"step": "2 O* → O2*, with no saddle by assumption", "times": "2", "note": "Many starts of O2* fell apart as they relaxed on the learned potential PET-MAD, so the simulation lets it split and rejoin with no saddle, beside any path that has one. DFT didn't test that.", "reaction_energy_eV": {"rev-vdW-DF2": 5.12, "r²SCAN+rVV10": 5.59, "optB88-vdW": 5.11, "RPBE": 4.73}}, {"step": "O2* → O2(g)", "times": "2", "rev-vdW-DF2": [1.0, 1.0, 5.8, 7.5, 8.7], "r²SCAN+rVV10": [0.82, 0.82, 7.7, 9.1, 10.1], "optB88-vdW": [1.02, 1.02, 5.5, 7.3, 8.5], "RPBE": [0.36, 0.36, 12.6, 13.1, 13.1], "log10_prefactor": 16.3}]}]}, "competing_reactions": {"fastest_steps_of_each_reactant_and_ligand": {"RuO4*": [{"step": "RuO4* → RuO3* + O*, with no saddle by assumption", "values": "as above"}, {"step": "RuO4* → RuO3* + O*", "note": "In DFT further bonds parted beyond its top.", "rev-vdW-DF2": [-1.22, 0.13, 10.3, 10.6, 10.7], "r²SCAN+rVV10": [-1.35, 0.08, 10.8, 11.0, 11.1], "optB88-vdW": [-1.2, 0.14, 10.1, 10.4, 10.6], "RPBE": [-1.35, 0.22, 9.3, 9.7, 10.0], "bonds_at_the_saddle": "Ru–O 2.11 Å", "log10_prefactor": 11.7}, {"step": "RuO4* → RuO4(g)", "rev-vdW-DF2": [4.7, 4.7, -33.4, -24.8, -18.8], "r²SCAN+rVV10": [5.44, 5.44, -41.3, -31.3, -24.3], "optB88-vdW": [4.7, 4.7, -33.4, -24.8, -18.8], "RPBE": [2.85, 2.85, -13.8, -8.6, -5.0], "log10_prefactor": 16.5}]}, "the_precursor_alone": {"about": "One dose and purge of the precursor on the clean face at 400 °C, in rev-vdW-DF2's simulation.", "gases_given_off_less_taken_up_per_nm2": {"RuO4(g)": -3.5, "RuO3(g)": 0.018}, "left_on_each_nm2": {"O*": 14}, "one_of_its_routes": "RuO4(g) → Ru(s) + 4 O*", "steps": [{"step": "RuO4(g) → RuO4*", "values": "as above"}, {"step": "RuO4* → RuO3* + O*, with no saddle by assumption", "values": "as above"}, {"step": "RuO3* → RuO2* + O*", "values": "as above"}, {"step": "RuO2* → RuO* + O*", "values": "as above"}, {"step": "RuO* → Ru(s) + O*, as at a kink, with no saddle by assumption", "values": "as above"}]}, "by_thermodynamics": {"about": "Each reactant's most favourable overall reaction by itself or with the film, whatever its rate, among the calculated solids and this network's gases, by rev-vdW-DF2's free energy at 300 °C.", "RuO4": {"reaction": "Ru(s) + RuO4(g) → 2 RuO2(s)", "electronic energy, and free energy at 200, 300 and 400 °C with each gas at 1 bar, in eV": {"rev-vdW-DF2": [-3.74, -2.61, -2.39, -2.17], "r²SCAN+rVV10": [-4.71, -3.58, -3.36, -3.14], "optB88-vdW": [-4.13, -3.0, -2.77, -2.55], "RPBE": [-1.54, -0.41, -0.18, 0.04]}, "agreement": "The functionals agree on the sign at 300 °C, where they differ by up to 3.18 eV, or 146% of its mean size."}, "SiH4": {"reaction": "Ru(s) + SiH4(g) → RuSi(s) + 2 H2(g)", "electronic energy, and free energy at 200, 300 and 400 °C with each gas at 1 bar, in eV": {"rev-vdW-DF2": [-1.39, -1.91, -2.01, -2.11], "r²SCAN+rVV10": [-1.5, -2.02, -2.12, -2.22], "optB88-vdW": [-1.15, -1.67, -1.76, -1.87], "RPBE": [-1.21, -1.73, -1.83, -1.93]}, "agreement": "The functionals agree on the sign at 300 °C, where they differ by up to 0.36 eV, or 19% of its mean size."}}, "decomposition_in_the_gas": {"method": "Single points in Gaussian bases in our DFT code, on PBE0-D3(BJ) structures, for the single steps that a search with the learned potential OrbMol-v2 found likeliest. Saddles have transition-state theory's rates, and bonds that break without one a ceiling, from rejoining at every collision. The rates are for 10 Pa of the vapour in 100 Pa of N2, and are forward ones alone, so less is lost where the products rejoin. Surfaces, chains and routes of several steps aren't counted, and can be far faster. Against 5 measured rates of silanes' and aluminium alkyls' eliminations at high pressure, the rates were off by a mean factor of 18.1 in ωB97M-V, 19.8 in PBE0-D3(BJ) and 86.0 in r²SCAN-D4. As free-energy barriers, in ωB97M-V, 8 differences between them of over 0.2 eV (0.68 on average) were 29% off, and 100% had the right sign. So ωB97M-V missed our pass mark (tenfold, with differences under 50% off and 85% right in sign). No transition metal's rate was checked, nor the slowing at low pressure. These rates aren't in the simulation.", "RuO4": {"fastest_at_400_°C": "RuO4 → RuO3 + O", "doubts": ["Some of these results are doubtful; see the notes after them."], "log10 of a ceiling on the calculated channels' forward rate per second at 200, 300 and 400 °C": {"ωB97M-V": [-20.2, -14.3, -10.3], "PBE0-D3(BJ)": [-25.2, -18.4, -13.7], "r²SCAN-D4": [-33.4, -25.1, -19.3], "ωB97M(2)": [-27.5, -20.3, -15.3], "CCSD(T)": [-25.0, -18.2, -13.6]}, "notes_on_the_results": {"doubts": ["The total lacks RuO4 → RuO2 + O2, which has no rate but may be faster."]}}, "SiH4": {"fastest_at_400_°C": "SiH4 → SiH2 + H2", "doubts": ["This molecule is one of the check's. At 837 °C and high pressure, ωB97M-V's rate for single molecules is 7.4 times too slow."], "log10 of the calculated channels' forward rate per second at 200, 300 and 400 °C": {"ωB97M-V": [-13.9, -9.4, -6.3], "PBE0-D3(BJ)": [-14.8, -10.2, -6.9], "r²SCAN-D4": [-15.2, -10.5, -7.2], "ωB97M(2)": [-14.9, -10.2, -7.0], "CCSD(T)": [-14.4, -9.8, -6.7]}}}}, "simulated_growth": {"about": "Simulated every 25 °C. Growth is the metal's atoms a nm² in the last cycle, and counts from 0.15. It's unlimited, as in chemical vapour deposition, if it's over 30 or if a dose of the precursor by itself still deposits over a quarter as much after 200 to 1,900 s of it, on the shared steps, which lack any traps or routes that this cycle's add. That deposit may then still be changing, by tenfold or more. What one reactant deposits otherwise is named at about that share, and etching is a net loss of the metal. Such rates assume an endless supply of gas. Self-limited growth needn't be saturated, since the cycle may clear the residues that stop a reactant by itself. A window is where growth is self-limited, the metal's share of the deposit is within 9 at.% of the film's, the precursor doesn't go on depositing with its residues, and no foreign solid is named. One is named only if it's favoured at the end of every dose (in unlimited growth, of the precursor's), among the elements and the incomplete set of compounds, nearly all binary, that were calculated. The face also has to hold over one atom a nm² of each of its foreign elements, even if only in whole ligands, so a solid may be favoured within a window too. Of several, the one that gains most for each of its atoms is named, though another may be more stable. All four functionals put every checked deposition from a halide, a carbonyl or RuO4 too far uphill, by about half of its enthalpy's mean size, so a lack of growth, or etching, may be false even where they agree.", "doubt": "RuO3 or SiO leaves as fast as its vapour pressure in the model allows at 425 to 650 °C in rev-vdW-DF2; 625 to 650 °C in r²SCAN+rVV10; 450 to 650 °C in optB88-vdW; 425 to 550 °C in RPBE. That rate is an upper bound, and the pressure can be several powers of ten off, so any etching, onset or end of growth there is unsure. Up to 400 °C the film is etched as RuO3 in only some functionals (375 to 400 °C in RPBE), so that may be their error. At 375 °C that gas's vapour pressure is about 1e-7 Pa in rev-vdW-DF2, 1e-12 Pa in r²SCAN+rVV10, 1e-7 Pa in optB88-vdW and 1e4 Pa in RPBE.", "rev-vdW-DF2": {"outcomes": {"50 to 575 °C": "no growth of Ru, with solid SiO2 favoured", "600 to 650 °C": "self-limited growth, with solid SiO2 favoured"}, "°C": [100, 150, 200, 250, 300, 350, 400], "Ru in a cycle": [0, 0, 0, 0, 0, 0, 0], "Ru from the precursor alone": [0.013, 0, 0, 0, 0, 0, 0], "at_400_°C_where_the_cycles_give_no_growth": {"left_on_each_nm2": {"Si*": 16, "O*": 15}}}, "r²SCAN+rVV10": {"outcomes": {"50 to 525 °C": "no growth of Ru, with solid SiO2 favoured", "550 to 650 °C": "unlimited growth, with solid SiO2 favoured; the precursor by itself deposits more if its residues can form RuO2"}, "°C": [100, 150, 200, 250, 300, 350, 400], "Ru in a cycle": [0, 0, 0, 0, 0, 0, 0], "Ru from the precursor alone": [0, 0.0074, 0.016, 0.0093, 0, 0, 0], "at_400_°C_where_the_cycles_give_no_growth": {"left_on_each_nm2": {"Si*": 17, "O*": 16}}}, "optB88-vdW": {"outcomes": {"50 to 600 °C": "no growth of Ru, with solid SiO2 favoured", "625 to 650 °C": "self-limited growth, with solid SiO2 favoured; the precursor by itself deposits more if its residues can form RuO2"}, "°C": [100, 150, 200, 250, 300, 350, 400], "Ru in a cycle": [0, 0, 0, 0, 0, 0, 0], "Ru from the precursor alone": [0.0052, 0, 0, 0, 0, 0, 0], "at_400_°C_where_the_cycles_give_no_growth": {"left_on_each_nm2": {"Si*": 16, "O*": 14}, "most_limiting_step": "None was confirmed. Making SiH4(g) → SiH2* + 2 H* ten times faster both ways raises the growth a few cycles later from 0.00036 to 0.00099, the most of 5 tried that pile up no residue, but that gain fades. Over the last 20 of 200 more cycles the mean growth is 0.00015 with that haste, and 8.7e-05 without. No other step was followed so long."}}, "RPBE": {"outcomes": {"50 to 325 °C": "no growth of Ru, with solid SiO2 favoured", "350 to 475 °C": "etching, with solid SiO2 favoured", "500 °C": "etching, with solid Ru2Si3 favoured", "525 °C": "etching, with solid RuSi favoured", "550 to 650 °C": "etching"}, "°C": [100, 150, 200, 250, 300, 350, 400], "Ru in a cycle": [0, 0, 0, 0, 0, -0.83, -1.5], "Ru from the precursor alone": [0, 0, 0, 0, 0, -0.19, -1.5], "at_325_°C_where_the_cycles_give_no_growth": {"left_on_each_nm2": {"Si*": 16, "O*": 13}}}, "rev-vdW-DF2, if every adsorbate crowds every other": {"50 to 125 °C": "no growth of Ru, with solid SiO2 favoured", "150 to 275 °C": "no growth of Ru, with solid RuO2 favoured", "300 to 425 °C": "no growth of Ru, with solid SiO2 favoured", "450 °C": "no growth of Ru, with solid RuO2 favoured", "475 to 550 °C": "no growth of Ru, with solid SiO2 favoured", "575 to 650 °C": "no growth of Ru, with solid Ru2Si3 favoured"}}, "one_simulated_cycle": {"about": "Cycle 4 of rev-vdW-DF2's simulation at 600 °C, on each nm². Only the largest amounts are given.", "doses": [{"dose": "RuO4", "gases_given_off_less_taken_up": {"RuO4(g)": -50, "RuO3(g)": 49, "O2(g)": 24, "SiO(g)": 0.54}, "left_after_its_purge": {"Si*": 15, "O*": 12}}, {"dose": "SiH4", "gases_given_off_less_taken_up": {"H2(g)": 3.1, "SiH4(g)": -1.8, "SiO(g)": 1.2, "H2O(g)": 0.32, "SiH3OH(g)": 0.066}, "left_after_its_purge": {"Si*": 15, "O*": 11}}]}, "simulated_window_up_to_400_°C": {"rev-vdW-DF2": "none", "r²SCAN+rVV10": "none", "optB88-vdW": "none", "RPBE": "none", "agreement": "No functional has one.", "rev-vdW-DF2, if every adsorbate crowds every other": "none"}}